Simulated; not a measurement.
{"material": "amorphous Ba₀.₉Sc₀.₁O₁.₀₅ on 4H-SiC", "family": "amorphous insulators on GaN and silicon carbide", "design": {"channel": "4H-SiC", "host": "Ba", "guest": "Sc", "share": 0.1, "nitrogen": 0}, "what": "one cell of amorphous Ba₀.₉Sc₀.₁O₁.₀₅", "formula": "Ba40Sc4O46", "method": "Quenched from the melt with the learned potential PET-MAD, which also gave the vibrations, and relaxed with its cell in r²SCAN (our DFT code). The gap with vibrations is from one snapshot, so its difference from the gap at rest is noisy. A gap is at Γ. It passes over one filled level for every 20 anions, and up to as many empty ones that are spread over fewer than ten atoms. Our DFT code is version 0.2.0, and VASP is version 6.6.1, in our patched build r10. PET-MAD gives forces in two ways, as the gradient of its energy and by a quicker direct prediction, which needn't agree with it. This cell was quenched with the gradient, and the glasses in the method's own check against measurements with the direct forces. The optical permittivity is from r²SCAN in VASP.", "check_against_measurements": {"summary": "Barriers for holes were compared with 18 photoemission values from three groups, mostly of simple oxides on GaN. A change of insulator within one group's values was 0.63 eV off, against 1.03 eV for predicting no change, but among the metal oxides alone it was hardly better than predicting no change. Barriers for electrons failed the same check (1.6 eV off, no better than no change), and oxynitrides, the interface's own dipole and the other properties are unchecked.", "properties": {"barrier for holes": {"bar": "missed, with an error in a change of 0.63 eV, where 0.5 was allowed and predicting no change gives 1.03", "least_change_taken_as_resolved": "0.65 eV"}}, "failed": {"barrier for electrons": "an error in a change of 1.63 eV, against a bar of 0.50 and 1.60 for predicting no change"}}, "known_limit": "Against 12 measured cases on GaN and SiC, ten of this method's conduction edges were within about 0.8 eV, as often high as low. MgO's was about 3 eV too low, and that of an oxide of Al and Ti 1.5 eV too high. So a change in the barrier for electrons between insulators was no better than predicting none.", "caveats": ["By our own rule, a cell is partly crystallised if its cations' strongest Bragg peak is over half a perfect crystal's. Glassy ones have 0.15 to 0.4 of it, and some lie between.", "The hybrid's gaps of these glasses can miss those of real films by about 2 eV either way. Silica's is 9.9 eV against a measured 8.9 (Afanas'ev and Stesmans, 2000), and MgO's barriers on GaN are 2.3 eV for holes and 0.1 for electrons, against a measured 1.2 and 2.8 (Supardan and colleagues, 2019)."], "quench_ps": 13.8, "partly_crystallised": false, "density_g_cm3": 5.039, "optical_permittivity_zz": 3.614, "gap_ev": {"r2scan": 2.567, "hse06": 3.431, "dielectric_dependent_pbe0": 4.364, "dielectric_dependent_pbe0_with_vibrations": 4.305}, "cations": {"Ba": {"anions_around": 4.95, "median_bond_angstrom": 2.661}, "Sc": {"anions_around": 4.0, "median_bond_angstrom": 1.989}}, "largest_force_left_ev_angstrom": 0.043, "structure_from_learned_potential": {"lattice_angstrom": [[12.921, 0.0, 0.0], [0.0, 12.921, 0.0], [0.0, 0.0, 12.921]], "sites_fractional": [["Ba", 0.8619, 0.1146, 0.8785], ["Ba", 0.1795, 0.7931, 0.2513], ["Ba", 0.5223, 0.777, 0.2063], ["O", 0.4017, 0.9682, 0.6351], ["O", 0.4209, 0.0736, 0.3732], ["O", 0.9615, 0.4348, 0.5661], ["O", 0.4087, 0.3524, 0.1667], ["O", 0.2633, 0.4966, 0.6159], ["Ba", 0.2401, 0.3061, 0.2397], ["O", 0.1735, 0.2463, 0.634], ["Ba", 0.4592, 0.0109, 0.8314], ["O", 0.054, 0.148, 0.8771], ["O", 0.1238, 0.576, 0.3393], ["O", 0.019, 0.4308, 0.8517], ["Ba", 0.6807, 0.9916, 0.0526], ["O", 0.2723, 0.9593, 0.8803], ["O", 0.333, 0.313, 0.4277], ["O", 0.8045, 0.575, 0.3998], ["O", 0.9196, 0.0097, 0.0364], ["Ba", 0.2999, 0.6277, 0.4549], ["O", 0.9925, 0.6762, 0.6818], ["O", 0.0581, 0.9456, 0.2174], ["Ba", 0.807, 0.5844, 0.7134], ["Ba", 0.4017, 0.048, 0.174], ["Ba", 0.3635, 0.8098, 0.9801], ["O", 0.2967, 0.3774, 0.9242], ["O", 0.497, 0.959, 0.0231], ["Ba", 0.1348, 0.0256, 0.0229], ["Sc", 0.9201, 0.0106, 0.1905], ["Ba", 0.5108, 0.2523, 0.3316], ["O", 0.2256, 0.8138, 0.4621], ["Ba", 0.2898, 0.5527, 0.0211], ["O", 0.143, 0.6646, 0.1088], ["Ba", 0.7607, 0.3781, 0.4997], ["Sc", 0.791, 0.5577, 0.2457], ["O", 0.1179, 0.4252, 0.1383], ["Ba", 0.6422, 0.1386, 0.6422], ["Sc", 0.0732, 0.5592, 0.1938], ["O", 0.6034, 0.1288, 0.1861], ["Ba", 0.985, 0.6183, 0.4834], ["O", 0.0997, 0.9446, 0.644], ["Ba", 0.3048, 0.3462, 0.737], ["O", 0.4546, 0.6555, 0.3389], ["O", 0.6544, 0.204, 0.4658], ["O", 0.6174, 0.8598, 0.4202], ["Ba", 0.5716, 0.8547, 0.6139], ["Ba", 0.4061, 0.885, 0.4177], ["O", 0.7445, 0.5156, 0.8825], ["O", 0.4472, 0.7075, 0.5886], ["O", 0.724, 0.4481, 0.1648], ["Ba", 0.1541, 0.3849, 0.4967], ["Ba", 0.904, 0.7866, 0.075], ["O", 0.8076, 0.9048, 0.2041], ["Ba", 0.1745, 0.0795, 0.7472], ["Ba", 0.4629, 0.6283, 0.7605], ["Ba", 0.691, 0.0508, 0.3486], ["O", 0.5221, 0.8054, 0.8249], ["Ba", 0.9744, 0.3064, 0.7068], ["O", 0.58, 0.4389, 0.4017], ["Ba", 0.7903, 0.7924, 0.3603], ["O", 0.4661, 0.6393, 0.0637], ["O", 0.346, 0.8692, 0.2071], ["Ba", 0.3511, 0.1434, 0.5388], ["Ba", 0.4128, 0.2578, 0.0103], ["Ba", 0.755, 0.2546, 0.1549], ["O", 0.6776, 0.9924, 0.8165], ["Ba", 0.1275, 0.5723, 0.7637], ["O", 0.9197, 0.5941, 0.1653], ["Ba", 0.9274, 0.8491, 0.6754], ["Ba", 0.4753, 0.4077, 0.5551], ["Ba", 0.6625, 0.3529, 0.813], ["O", 0.6932, 0.6685, 0.2139], ["Ba", 0.6545, 0.6262, 0.0149], ["Sc", 0.674, 0.8396, 0.8369], ["O", 0.7317, 0.77, 0.7131], ["O", 0.7888, 0.2684, 0.9636], ["O", 0.2545, 0.1737, 0.0867], ["O", 0.4766, 0.2449, 0.6899], ["Ba", 0.6064, 0.625, 0.4639], ["O", 0.2938, 0.6624, 0.8446], ["O", 0.7792, 0.2572, 0.6988], ["O", 0.6418, 0.4849, 0.6381], ["Ba", 0.0769, 0.9456, 0.452], ["Ba", 0.1197, 0.3105, 0.9755], ["Ba", 0.8812, 0.4446, 0.9937], ["O", 0.9344, 0.8294, 0.483], ["Ba", 0.5212, 0.5028, 0.2228], ["O", 0.8567, 0.1261, 0.2635], ["O", 0.7408, 0.7998, 0.9702], ["Ba", 0.2638, 0.8288, 0.6738]]}, "structure_after_r2scan": {"lattice_angstrom": [[11.864, 0.356, -0.063], [0.356, 13.48, 0.11], [-0.063, 0.11, 13.219]], "sites_fractional": [["Ba", 0.8704, 0.1321, 0.8829], ["Ba", 0.1985, 0.7614, 0.2476], ["Ba", 0.5209, 0.8047, 0.2178], ["O", 0.3973, 0.9773, 0.6252], ["O", 0.4367, 0.0459, 0.3597], ["O", 0.9614, 0.4542, 0.5783], ["O", 0.412, 0.3753, 0.1599], ["O", 0.2902, 0.474, 0.6145], ["Ba", 0.2404, 0.3115, 0.2319], ["O", 0.1901, 0.247, 0.6215], ["Ba", 0.4596, 0.024, 0.8164], ["O", 0.0738, 0.1682, 0.866], ["O", 0.1309, 0.5479, 0.3345], ["O", 0.0053, 0.4485, 0.8514], ["Ba", 0.6847, 0.0009, 0.0349], ["O", 0.2535, 0.9572, 0.8536], ["O", 0.3429, 0.3125, 0.403], ["O", 0.81, 0.5771, 0.4032], ["O", 0.9274, 0.0402, 0.0633], ["Ba", 0.2968, 0.6339, 0.4813], ["O", 0.015, 0.6773, 0.6801], ["O", 0.99, 0.8473, 0.2295], ["Ba", 0.828, 0.5717, 0.7306], ["Ba", 0.4003, 0.0559, 0.1701], ["Ba", 0.3667, 0.8267, 0.9751], ["O", 0.3212, 0.389, 0.9134], ["O", 0.4853, 0.9854, 0.0073], ["Ba", 0.1523, 0.0445, 0.0027], ["Sc", 0.9025, 0.975, 0.198], ["Ba", 0.5548, 0.3001, 0.305], ["O", 0.1841, 0.7915, 0.4464], ["Ba", 0.2932, 0.5638, 0.997], ["O", 0.1245, 0.6403, 0.1068], ["Ba", 0.7797, 0.4053, 0.4961], ["Sc", 0.7737, 0.5345, 0.2647], ["O", 0.0766, 0.4098, 0.1343], ["Ba", 0.6716, 0.1374, 0.6498], ["Sc", 0.0586, 0.5404, 0.1976], ["O", 0.6203, 0.1493, 0.179], ["Ba", 0.9937, 0.6334, 0.4891], ["O", 0.0727, 0.9478, 0.6303], ["Ba", 0.3293, 0.3205, 0.7412], ["O", 0.4083, 0.702, 0.339], ["O", 0.5963, 0.2181, 0.4868], ["O", 0.6058, 0.8467, 0.4057], ["Ba", 0.5861, 0.8653, 0.6061], ["Ba", 0.3765, 0.8831, 0.4354], ["O", 0.7128, 0.5256, 0.8952], ["O", 0.4432, 0.7282, 0.592], ["O", 0.7552, 0.3904, 0.2553], ["Ba", 0.1639, 0.387, 0.4893], ["Ba", 0.9415, 0.7525, 0.0682], ["O", 0.7467, 0.9205, 0.1989], ["Ba", 0.1708, 0.0767, 0.7097], ["Ba", 0.503, 0.6373, 0.7558], ["Ba", 0.6604, 0.0384, 0.3469], ["O", 0.5161, 0.817, 0.8292], ["Ba", 0.9966, 0.3178, 0.712], ["O", 0.5582, 0.4797, 0.402], ["Ba", 0.8004, 0.7793, 0.3303], ["O", 0.4489, 0.6618, 0.0709], ["O", 0.3195, 0.8876, 0.1686], ["Ba", 0.3909, 0.1511, 0.5042], ["Ba", 0.4562, 0.2708, 0.0192], ["Ba", 0.8159, 0.2238, 0.1697], ["O", 0.692, 0.9731, 0.7818], ["Ba", 0.1519, 0.5568, 0.7537], ["O", 0.8921, 0.5857, 0.1673], ["Ba", 0.9151, 0.8414, 0.6797], ["Ba", 0.4883, 0.3949, 0.5458], ["Ba", 0.665, 0.3583, 0.8119], ["O", 0.651, 0.6351, 0.2285], ["Ba", 0.6522, 0.6478, 0.0265], ["Sc", 0.6792, 0.8341, 0.8346], ["O", 0.7185, 0.744, 0.7213], ["O", 0.7911, 0.2755, 0.9762], ["O", 0.2683, 0.1898, 0.0765], ["O", 0.5161, 0.2216, 0.7562], ["Ba", 0.603, 0.6457, 0.4641], ["O", 0.2987, 0.6692, 0.8322], ["O", 0.8066, 0.2462, 0.7195], ["O", 0.652, 0.4859, 0.6406], ["Ba", 0.0353, 0.9351, 0.4435], ["Ba", 0.1372, 0.3211, 0.9695], ["Ba", 0.8745, 0.4442, 0.0032], ["O", 0.8912, 0.818, 0.4941], ["Ba", 0.4577, 0.5459, 0.2369], ["O", 0.8862, 0.0681, 0.3067], ["O", 0.754, 0.8043, 0.9679], ["Ba", 0.2618, 0.8278, 0.7001]]}, "run_times": ["r²SCAN and HSE06 on the channel's crystal in our DFT code (8 atoms): 8 s on 16 vCPUs (Intel Xeon).", "melt and quench of the insulator on the channel with PET-MAD, 10 runs (264 atoms): 833 to 2,689 s each on 16 vCPUs (AMD EPYC, Intel Xeon).", "r²SCAN relaxation of the stack in our DFT code, 10 runs (360 atoms): 315 to 675 s each on 16 vCPUs (AMD EPYC, Intel Xeon).", "melt, quench and vibrations of the glass with PET-MAD, on its energy's gradient, 6 runs (90 atoms): 1,286 to 1,392 s each on 4 vCPUs (Intel Xeon).", "r²SCAN relaxation of the glass in our DFT code, 6 runs (90 atoms): 200 to 853 s each on 16 vCPUs (AMD EPYC).", "levels of the glass in our DFT code, once with HSE06 and twice with dielectric-dependent PBE0, 6 runs (90 atoms): 302 to 544 s each on 16 vCPUs (AMD EPYC, Intel Xeon)."]}